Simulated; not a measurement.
{"material": "amorphous Y₃₉Si₃₃Al₂₈ oxide", "nominal_atomic_percent": {"Al": 10.51, "O": 62.48, "Si": 12.38, "Y": 14.63}, "how_its_cells_were_made": "The learned potential PET-MAD-S 1.6 cooled 6 melts of about 98 atoms (starting temperature 3800 to 4300 K) at 84 to 94 K/ps, with its pressure corrected to DFT's, to 45% of their starting temperature, and then to 300 K in a few ps. VASP, in r²SCAN+rVV10 without spin, then relaxed each glass's atoms and volume at 0 K. Springs kept the hot anions from pairing. So fast a quench leaves more disorder than a real glass has, and the composition may really crystallise or unmix.", "cell": "Number 5 of 6. One cell's values scatter about the glass's.", "atoms_in_the_cell": {"Al": 10, "O": 60, "Si": 12, "Y": 14}, "structure": {"method": "A learned potential's quench, last relaxed in r²SCAN+rVV10 by our DFT code.", "cubic_cell_side_angstrom": 10.851, "positions_angstrom": {"Al": [[9.7, 2.91, 4.92], [1.45, 6.64, 6.95], [1.92, 2.14, 5.43], [8.15, 9.5, 1.56], [0.11, 3.95, 7.3], [4.49, 8.41, 5.48], [5.93, 6.02, 5.76], [4.46, 8.23, 8.08], [0.17, 10.62, 2.35], [6.28, 7.02, 2.86]], "O": [[5.14, 7.17, 6.88], [6.38, 8.64, 2.03], [6.18, 7.12, 9.95], [9.16, 1.6, 10.2], [8.03, 6.64, 3.18], [6.84, 2.09, 0.44], [8.61, 10.61, 5.92], [3.92, 9.45, 1.55], [2.3, 7.25, 5.45], [5.27, 1.45, 2.57], [8.61, 1.75, 4.26], [0.95, 7.93, 8.03], [5.69, 9.74, 5.43], [10.39, 10.63, 3.99], [6.11, 1.95, 6.17], [3.41, 9.01, 6.86], [2.14, 10.59, 9.99], [2.47, 5.01, 3.94], [3.39, 1.31, 8.46], [4.74, 3.38, 0.94], [1.83, 0.4, 5.78], [1.38, 6.62, 10.27], [3.66, 2.57, 5.1], [10.22, 5.74, 1.52], [2.39, 2.31, 10.57], [5.42, 9.57, 8.64], [9.47, 3.16, 6.68], [8.25, 8.97, 7.79], [10.59, 10.45, 7.78], [0.13, 5.57, 6.54], [3.67, 5.18, 10.16], [8.71, 7.93, 1.07], [5.39, 5.73, 2.11], [1.6, 3.1, 6.86], [2.61, 5.86, 8.01], [4.56, 0.8, 0.04], [9.8, 6.49, 9.28], [2.77, 7.24, 2.73], [2.37, 3.02, 2.32], [7.85, 10.25, 3.29], [3.6, 7.84, 9.54], [9.67, 10.4, 1.35], [5.49, 7.18, 4.45], [5.44, 4.41, 5.11], [7.9, 5.38, 0.81], [7.07, 1.28, 8.77], [10.18, 8.52, 5.9], [0.41, 3.94, 9.0], [3.53, 9.25, 4.1], [10.69, 8.83, 10.21], [7.59, 4.6, 9.16], [0.42, 6.66, 3.84], [9.51, 4.44, 4.15], [0.53, 2.59, 4.44], [0.21, 3.29, 0.98], [7.56, 5.9, 6.42], [1.06, 0.86, 1.36], [1.42, 9.44, 2.73], [7.33, 10.41, 0.11], [4.79, 3.69, 7.5]], "Si": [[2.82, 6.41, 9.58], [0.22, 7.5, 9.48], [8.83, 0.19, 4.33], [2.93, 8.84, 2.61], [3.19, 0.96, 10.02], [1.53, 2.39, 1.13], [8.77, 6.45, 1.66], [2.01, 6.53, 4.0], [4.93, 3.07, 6.01], [9.49, 9.58, 6.94], [5.34, 1.91, 1.03], [7.64, 1.07, 10.3]], "Y": [[0.47, 4.41, 2.92], [9.72, 4.45, 10.47], [5.42, 8.98, 10.78], [7.42, 3.2, 7.61], [5.9, 5.09, 0.02], [5.54, 10.31, 3.35], [2.04, 10.37, 7.79], [4.24, 3.98, 3.05], [9.38, 6.35, 5.07], [7.77, 6.84, 8.54], [2.82, 3.61, 8.63], [1.18, 9.39, 4.95], [6.54, 10.67, 7.16], [10.67, 0.03, 10.27]]}}, "density": {"method": "The volume that VASP's r²SCAN+rVV10 gave after the learned potential's quench.", "known_error": "It was 4% from the measured density (root mean square) in 45 oxide glasses and dense films.", "g_per_cm3": 3.65}, "thermal_conductivity": {"method": "Calculated by the harmonic theory of Allen and Feldman, in r²SCAN+rVV10 without spin, by our plane-wave PAW DFT code. That relaxed the cell's atoms again at its volume, to 0.003 eV/Å, and found its force constants by perturbation theory, at 500 eV and Γ. They were interpolated to 4×4×4 wavevectors, with the long-ranged forces of the Born charges. A mode's diffusivity sums its couplings to the others by the heat flux, and we gave that sum's delta function a Gaussian's standard deviation of 1.3 meV, which is four spacings of the lower half of the modes. The modes have Bose–Einstein statistics, and the structure is frozen at every temperature. Anharmonicity, the long free paths of sound waves, any electrons' heat and a film's interfaces are left out.", "known_error": "It usually reads low, and it failed its check on films. For about 55 bulk oxide glasses at room temperature, it gave a median 0.8 of the measured value, and 0.65 to 1.1 for eight in ten. About a quarter of those were measured as diffusivities, which we multiplied by our own heat capacities. For 19 oxide and nitride films the median was 0.8 too, but that range was 0.5 to 1.6, and it predicted the changes between one laboratory's films no better than assuming none. In–Zn and In–Ga–Zn oxides read 0.45 to 0.75, and no oxide of Hf or Zr could be checked. Other temperatures are nearly unchecked, and the cold values can be much lower still, as Si₃N₄'s was at 100 K.", "at_300_k_w_per_m_k": 0.747, "along_x_y_and_z_at_300_k_w_per_m_k": [0.778, 0.707, 0.758], "by_temperature_w_per_m_k": {"100 K": 0.395, "150 K": 0.537, "200 K": 0.632, "250 K": 0.699, "300 K": 0.747, "400 K": 0.811, "500 K": 0.848, "600 K": 0.871}}, "dielectric_response": {"method": "Perturbation theory in r²SCAN+rVV10 by our DFT code, on a shifted 2×2×2 mesh, with the ions' part from the harmonic modes at Γ. One soft mode can dominate that part in a cell.", "known_error": "These weren't themselves checked against measurements. In 356 oxide cells both constants were a median 2% above those of a method in VASP, whose static constant erred by about 25% against measured oxides. That one was 1.6 to 1.8 times too high for five of nine films with much La or Zr, and only 0.4 to 0.6 of the four highest measured constants, those of Nb₂O₅, SrTa₂O₆, LaLuO₃ and a bismuth borate.", "electronic_dielectric_constant": 2.96, "static_dielectric_constant": 9.21, "mean_born_charges_e": {"Al": 2.71, "O": -1.92, "Si": 3.11, "Y": 3.64}}, "run_times": ["r²SCAN+rVV10 relaxation, perturbation theory with a field and Allen–Feldman sums in our DFT code (96 atoms): 402 s on 16 vCPUs (AMD EPYC)."]}